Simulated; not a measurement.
{"formula": "RhF3", "space_group": "Pnma", "property": "electric field gradients and quadrupole couplings", "method": {"name": "r²SCAN", "program": "dft", "known_error": "In our tests on 74 crystals, 83 quadrupole couplings of various elements lay typically 10% from the measured ones, and within 25% four times in five, though small ones can be far off."}, "notes": ["The gradients are for atoms at rest. Vzz is the tensor's principal value of largest size. A site's number counts its element's sites in the structure's order.", "The remaining notes are on the crystal's structure and ground state.", "In our tests on compounds of Rh, Ir, Pd, Pt or Au with oxygen or a halogen, the gap in r²SCAN was typically 30 to 50% narrower than HSE06's, which may itself be too wide."], "values": {"sites": {"Rh": {"Vzz_1e21_V_per_m2": -2.13, "asymmetry": 0.3}, "F1": {"Vzz_1e21_V_per_m2": 18.9, "asymmetry": 0.63, "Vzz_axis": "along b"}, "F2": {"Vzz_1e21_V_per_m2": 19.1, "asymmetry": 0.63, "Vzz_axis": "at 23° to its shortest bond (to Rh)"}}}, "structure": {"cell": {"a": 5.337, "b": 7.332, "c": 4.942}, "sites": [["Rh", "4a", 0, 0, 0], ["F", "4c", 0.0468, 0.25, 0.1474], ["F", "8d", 0.1768, 0.0715, 0.6645]], "relaxed_in": "r²SCAN", "starting_structure": "a calculated one from the Alexandria database"}, "ground_state": {"method": "r²SCAN", "program": "dft", "energy_above_hull_meV_per_atom": 16, "magnetic_order": "none"}, "notes_on_the_results": {"notes": ["By Löwdin's projections, F1's p orbital along the axis of Vzz holds 1.68 electrons, and the two across it 1.93 each on average; F2's p orbital along the axis of Vzz holds 1.67 electrons, and the two across it 1.93 each on average. These counts move charge from anions to cations, so they compare only between sites with like neighbours, and to about 0.03 electron. In our tests such counts followed large changes of a gradient, but not always those of about 10%.", "The remaining notes are on the crystal's structure and ground state.", "The crystal lies 16 meV per atom above another structure of this formula, a measured one (COD 2310599) in space group R-3c."]}, "run_times": {"this_property": ["r²SCAN single point with electric field gradients (16 atoms, 200 k-points): 15 s on 4 vCPUs (AMD EPYC).", "r²SCAN single point (16 atoms, 200 k-points): 21 s on 4 vCPUs (AMD EPYC).", "Together these used 2.4 vCPU-minutes."]}}